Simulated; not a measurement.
{"formula": "C8H7Cl2NO", "space_group": "P2_1/c", "property": "Bader charges", "method": {"name": "r²SCAN+rVV10, with Bader's analysis of the density", "program": "our DFT code", "known_error": "In our tests on over 100 crystals, our DFT code's and VASP's mean charges of an element differed by 0.01 e in the median, and by about 0.3 e at most, in perchlorates, where our DFT code's match a calculation with all the electrons."}, "notes": ["Sites are numbered by element in the order of the structure's list, and are given only where an element's atoms differ by 0.05 e or more.", "A Bader charge is not an oxidation state: in a salt it's usually smaller, and in an alloy it also counts how the atoms share the space.", "Our own script averages the atoms' charges, and gives any maximum of the density on a bond between two like atoms of a non-metal or metalloid to those atoms.", "The remaining notes are on the crystal's structure and ground state.", "In a crystal of molecules, the gap in r²SCAN+rVV10 was typically 35 to 45% narrower than by G₀W₀ in our tests."], "caution": "The crystal's structure or ground state is in some doubt; see the notes after the results.", "structure": {"cell": {"a": 5.824, "b": 4.696, "c": 30.117, "beta": 99.99}, "sites": [["C", "4e", 0.0071, -0.0437, 0.3004], ["C", "4e", 0.0977, 0.2488, 0.8664], ["C", "4e", 0.0973, 0.6497, 0.1171], ["C", "4e", 0.1486, 0.3428, 0.8255], ["C", "4e", 0.1869, 0.1427, 0.6833], ["C", "4e", 0.2261, 0.5776, 0.045], ["C", "4e", 0.2416, 0.4511, 0.1428], ["C", "4e", 0.2782, 0.7741, 0.5039], ["H", "4e", 0.0482, -0.1213, 0.2688], ["H", "4e", 0.1918, 0.569, 0.4981], ["H", "4e", 0.1344, 0.5403, 0.5692], ["H", "4e", 0.3011, 0.2611, 0.8136], ["H", "4e", 0.23, 0.5873, 0.9748], ["H", "4e", 0.3947, 0.1276, 0.6311], ["H", "4e", 0.4658, 0.7375, 0.5079], ["O", "4e", 0.2532, 0.1812, 0.5502], ["N", "4e", 0.1461, 0.7534, 0.5757], ["Cl", "4e", 0.2839, 0.4912, 0.3981], ["Cl", "4e", 0.368, 0.1087, 0.2147]], "relaxed_in": "r²SCAN+rVV10", "starting_structure": "a measured one from the Crystallography Open Database"}, "values": {"mean_charges_e": {"C": 0.26, "H": 0.14, "O": -1.26, "N": -1.34, "Cl": -0.24}, "charges_of_unlike_sites_e": {"C1": 0.02, "C2": 0.06, "C3": 0.46, "C4": 0.02, "C5": 0.04, "C6": 1.5, "C7": 0.04, "C8": -0.04, "H1": 0.09, "H2": 0.06, "H3": 0.5, "H4": 0.09, "H5": 0.05, "H6": 0.11, "H7": 0.08}, "mean_basin_volumes_Å3": {"C": 9.5, "H": 5.5, "O": 16.4, "N": 13.2, "Cl": 29.1}}, "ground_state": {"method": "r²SCAN+rVV10", "program": "our DFT code", "energy_above_hull_meV_per_atom": 263, "magnetic_order": "none"}, "notes_on_the_results": {"notes": ["The remaining notes are on the crystal's structure and ground state.", "The crystal's relaxation moved far from the starting structure.", "Its volume ends 9% smaller and its cell's c ends 7% shorter than in the measured structure from which it began. The calculation leaves out thermal and zero-point expansion."]}, "run_times": {"this_property": ["Our DFT code, r²SCAN+rVV10 single point with Bader charges (76 atoms, 48 k-points): 33 s on 16 vCPUs (Intel Xeon)."]}}